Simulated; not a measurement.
{"series": "Responses to fields and strains: GaN with 2 Zn on cation sites and 1 X on cation sites, in a cell of 48 formula units, stress-free", "what_changes": "the element X", "about": "These values are gathered from the members' own records, and the series may have further members that aren't given here. A pair of members is compared in the methods that have both. The methods disagree on it if two put it in opposite orders, each by more than any stated margin, and it's otherwise too close to tell if one is within that margin. Signs are counted likewise. A percentage is null where the mean size is within the margin. Agreement between methods doesn't show that they're right.", "quantities": [{"quantity": "the wurtzite phase's static permittivity along c", "methods_and_checks": ["DFT, for one domain at 0 K, from structures that the learned potential PET-MAD proposed. Each functional has its own relaxations. Against measurements, the static permittivity of stress-free cells in r²SCAN+rVV10 had errors of +0 to +1% (2 values) in GaN."], "members": [{"member": "Nb", "r²SCAN+rVV10": 11.17, "r²SCAN": 11.27, "PBEsol": 11.9, "LDA": 11.39, "HSE06": 10.9}, {"member": "Ta", "r²SCAN+rVV10": 11.02, "r²SCAN": 11.12, "PBEsol": 11.73, "LDA": 11.23, "HSE06": 10.76}], "agreement": {"margin": 0.05, "all methods": {"on_each_member's_sign": {"agree": 2, "disagree": 0}, "on_each_pair's_order": {"agree": 1, "disagree": 0}}, "r²SCAN against r²SCAN+rVV10": {"on_each_member's_sign": {"agree": 2, "disagree": 0}, "on_each_pair's_order": {"agree": 1, "disagree": 0}, "mean_difference": 0.1, "mean_absolute_difference_as_percent_of_the_mean_size": 0.9, "mean_absolute_difference_in_changes_between_members_as_percent_of_their_mean_size": 0.0}, "PBEsol against r²SCAN+rVV10": {"on_each_member's_sign": {"agree": 2, "disagree": 0}, "on_each_pair's_order": {"agree": 1, "disagree": 0}, "mean_difference": 0.72, "mean_absolute_difference_as_percent_of_the_mean_size": 6.5, "mean_absolute_difference_in_changes_between_members_as_percent_of_their_mean_size": 13.3}, "LDA against r²SCAN+rVV10": {"on_each_member's_sign": {"agree": 2, "disagree": 0}, "on_each_pair's_order": {"agree": 1, "disagree": 0}, "mean_difference": 0.215, "mean_absolute_difference_as_percent_of_the_mean_size": 1.9, "mean_absolute_difference_in_changes_between_members_as_percent_of_their_mean_size": 6.7}, "HSE06 against r²SCAN+rVV10": {"on_each_member's_sign": {"agree": 2, "disagree": 0}, "on_each_pair's_order": {"agree": 1, "disagree": 0}, "mean_difference": -0.265, "mean_absolute_difference_as_percent_of_the_mean_size": 2.4, "mean_absolute_difference_in_changes_between_members_as_percent_of_their_mean_size": 6.7}}}, {"quantity": "the wurtzite phase's e33, in C/m²", "methods_and_checks": ["DFT, for one domain at 0 K, from structures that the learned potential PET-MAD proposed. Each functional has its own relaxations. This quantity wasn't checked against measurements in GaN."], "members": [{"member": "Nb", "r²SCAN+rVV10": 0.82, "r²SCAN": 0.75, "PBEsol": 0.78, "LDA": 0.85, "HSE06": 0.79}, {"member": "Ta", "r²SCAN+rVV10": 0.82, "r²SCAN": 0.75, "PBEsol": 0.78, "LDA": 0.85, "HSE06": 0.79}], "agreement": {"margin": 0.015, "all methods": {"on_each_member's_sign": {"agree": 2, "disagree": 0}, "on_each_pair's_order": {"agree": 0, "disagree": 0, "too_close_to_tell": 1}}, "r²SCAN against r²SCAN+rVV10": {"on_each_member's_sign": {"agree": 2, "disagree": 0}, "on_each_pair's_order": {"agree": 0, "disagree": 0, "too_close_to_tell": 1}, "mean_difference": -0.07, "mean_absolute_difference_as_percent_of_the_mean_size": 8.5, "mean_absolute_difference_in_changes_between_members_as_percent_of_their_mean_size": null}, "PBEsol against r²SCAN+rVV10": {"on_each_member's_sign": {"agree": 2, "disagree": 0}, "on_each_pair's_order": {"agree": 0, "disagree": 0, "too_close_to_tell": 1}, "mean_difference": -0.04, "mean_absolute_difference_as_percent_of_the_mean_size": 4.9, "mean_absolute_difference_in_changes_between_members_as_percent_of_their_mean_size": null}, "LDA against r²SCAN+rVV10": {"on_each_member's_sign": {"agree": 2, "disagree": 0}, "on_each_pair's_order": {"agree": 0, "disagree": 0, "too_close_to_tell": 1}, "mean_difference": 0.03, "mean_absolute_difference_as_percent_of_the_mean_size": 3.7, "mean_absolute_difference_in_changes_between_members_as_percent_of_their_mean_size": null}, "HSE06 against r²SCAN+rVV10": {"on_each_member's_sign": {"agree": 2, "disagree": 0}, "on_each_pair's_order": {"agree": 0, "disagree": 0, "too_close_to_tell": 1}, "mean_difference": -0.03, "mean_absolute_difference_as_percent_of_the_mean_size": 3.7, "mean_absolute_difference_in_changes_between_members_as_percent_of_their_mean_size": null}}}, {"quantity": "the wurtzite phase's d33 with its plane clamped, in pm/V", "methods_and_checks": ["DFT, for one domain at 0 K, from structures that the learned potential PET-MAD proposed. Each functional has its own relaxations. This quantity wasn't checked against measurements in GaN."], "members": [{"member": "Nb", "r²SCAN+rVV10": 2.14, "r²SCAN": 1.99, "PBEsol": 2.16, "LDA": 2.2, "HSE06": 2.08}, {"member": "Ta", "r²SCAN+rVV10": 2.13, "r²SCAN": 1.98, "PBEsol": 2.15, "LDA": 2.18, "HSE06": 2.08}], "agreement": {"margin": 0.05, "all methods": {"on_each_member's_sign": {"agree": 2, "disagree": 0}, "on_each_pair's_order": {"agree": 0, "disagree": 0, "too_close_to_tell": 1}}, "r²SCAN against r²SCAN+rVV10": {"on_each_member's_sign": {"agree": 2, "disagree": 0}, "on_each_pair's_order": {"agree": 0, "disagree": 0, "too_close_to_tell": 1}, "mean_difference": -0.15, "mean_absolute_difference_as_percent_of_the_mean_size": 7.0, "mean_absolute_difference_in_changes_between_members_as_percent_of_their_mean_size": null}, "PBEsol against r²SCAN+rVV10": {"on_each_member's_sign": {"agree": 2, "disagree": 0}, "on_each_pair's_order": {"agree": 0, "disagree": 0, "too_close_to_tell": 1}, "mean_difference": 0.02, "mean_absolute_difference_as_percent_of_the_mean_size": 0.9, "mean_absolute_difference_in_changes_between_members_as_percent_of_their_mean_size": null}, "LDA against r²SCAN+rVV10": {"on_each_member's_sign": {"agree": 2, "disagree": 0}, "on_each_pair's_order": {"agree": 0, "disagree": 0, "too_close_to_tell": 1}, "mean_difference": 0.055, "mean_absolute_difference_as_percent_of_the_mean_size": 2.6, "mean_absolute_difference_in_changes_between_members_as_percent_of_their_mean_size": null}, "HSE06 against r²SCAN+rVV10": {"on_each_member's_sign": {"agree": 2, "disagree": 0}, "on_each_pair's_order": {"agree": 0, "disagree": 0, "too_close_to_tell": 1}, "mean_difference": -0.055, "mean_absolute_difference_as_percent_of_the_mean_size": 2.6, "mean_absolute_difference_in_changes_between_members_as_percent_of_their_mean_size": null}}}, {"quantity": "the wurtzite phase's thickness coupling kt², in %", "methods_and_checks": ["DFT, for one domain at 0 K, from structures that the learned potential PET-MAD proposed. Each functional has its own relaxations. This quantity wasn't checked against measurements in GaN."], "members": [{"member": "Nb", "r²SCAN+rVV10": 1.8, "r²SCAN": 1.5, "PBEsol": 1.6, "LDA": 1.8, "HSE06": 1.7}, {"member": "Ta", "r²SCAN+rVV10": 1.8, "r²SCAN": 1.5, "PBEsol": 1.6, "LDA": 1.8, "HSE06": 1.7}], "agreement": {"margin": 0.15, "all methods": {"on_each_member's_sign": {"agree": 2, "disagree": 0}, "on_each_pair's_order": {"agree": 0, "disagree": 0, "too_close_to_tell": 1}}, "r²SCAN against r²SCAN+rVV10": {"on_each_member's_sign": {"agree": 2, "disagree": 0}, "on_each_pair's_order": {"agree": 0, "disagree": 0, "too_close_to_tell": 1}, "mean_difference": -0.3, "mean_absolute_difference_as_percent_of_the_mean_size": 16.7, "mean_absolute_difference_in_changes_between_members_as_percent_of_their_mean_size": null}, "PBEsol against r²SCAN+rVV10": {"on_each_member's_sign": {"agree": 2, "disagree": 0}, "on_each_pair's_order": {"agree": 0, "disagree": 0, "too_close_to_tell": 1}, "mean_difference": -0.2, "mean_absolute_difference_as_percent_of_the_mean_size": 11.1, "mean_absolute_difference_in_changes_between_members_as_percent_of_their_mean_size": null}, "LDA against r²SCAN+rVV10": {"on_each_member's_sign": {"agree": 2, "disagree": 0}, "on_each_pair's_order": {"agree": 0, "disagree": 0, "too_close_to_tell": 1}, "mean_difference": 0.0, "mean_absolute_difference_as_percent_of_the_mean_size": 0.0, "mean_absolute_difference_in_changes_between_members_as_percent_of_their_mean_size": null}, "HSE06 against r²SCAN+rVV10": {"on_each_member's_sign": {"agree": 2, "disagree": 0}, "on_each_pair's_order": {"agree": 0, "disagree": 0, "too_close_to_tell": 1}, "mean_difference": -0.1, "mean_absolute_difference_as_percent_of_the_mean_size": 5.6, "mean_absolute_difference_in_changes_between_members_as_percent_of_their_mean_size": null}}}, {"quantity": "the wurtzite phase's C33, in GPa", "methods_and_checks": ["DFT, for one domain at 0 K, from structures that the learned potential PET-MAD proposed. Each functional has its own relaxations. Against measurements, the stiffness of stress-free cells in r²SCAN+rVV10 had errors of −2 to +5% (5 values) in GaN."], "members": [{"member": "Nb", "r²SCAN+rVV10": 384.0, "r²SCAN": 380.0, "PBEsol": 363.0, "LDA": 389.0, "HSE06": 381.0}, {"member": "Ta", "r²SCAN+rVV10": 385.0, "r²SCAN": 380.0, "PBEsol": 364.0, "LDA": 389.0, "HSE06": 381.0}], "agreement": {"margin": 1.5, "all methods": {"on_each_member's_sign": {"agree": 2, "disagree": 0}, "on_each_pair's_order": {"agree": 0, "disagree": 0, "too_close_to_tell": 1}}, "r²SCAN against r²SCAN+rVV10": {"on_each_member's_sign": {"agree": 2, "disagree": 0}, "on_each_pair's_order": {"agree": 0, "disagree": 0, "too_close_to_tell": 1}, "mean_difference": -4.5, "mean_absolute_difference_as_percent_of_the_mean_size": 1.2, "mean_absolute_difference_in_changes_between_members_as_percent_of_their_mean_size": null}, "PBEsol against r²SCAN+rVV10": {"on_each_member's_sign": {"agree": 2, "disagree": 0}, "on_each_pair's_order": {"agree": 0, "disagree": 0, "too_close_to_tell": 1}, "mean_difference": -21.0, "mean_absolute_difference_as_percent_of_the_mean_size": 5.5, "mean_absolute_difference_in_changes_between_members_as_percent_of_their_mean_size": null}, "LDA against r²SCAN+rVV10": {"on_each_member's_sign": {"agree": 2, "disagree": 0}, "on_each_pair's_order": {"agree": 0, "disagree": 0, "too_close_to_tell": 1}, "mean_difference": 4.5, "mean_absolute_difference_as_percent_of_the_mean_size": 1.2, "mean_absolute_difference_in_changes_between_members_as_percent_of_their_mean_size": null}, "HSE06 against r²SCAN+rVV10": {"on_each_member's_sign": {"agree": 2, "disagree": 0}, "on_each_pair's_order": {"agree": 0, "disagree": 0, "too_close_to_tell": 1}, "mean_difference": -3.5, "mean_absolute_difference_as_percent_of_the_mean_size": 0.9, "mean_absolute_difference_in_changes_between_members_as_percent_of_their_mean_size": null}}}]}